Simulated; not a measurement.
{"formula": "Ba3SrO4", "space_group": "Cmmm", "property": "point defect", "of": {"defect": "interstitial H"}, "method": {"name": "r²SCAN supercell at one k-point, searched from several starting structures in PBEsol, relaxed in VASP, given its energies by single points in our DFT code, corrected for its size, and set against HSE06's band edges", "program": "VASP 6.6.1 for the supercells' structures, with our DFT code for their energies, our DFT code for the band edges and the permittivity, and pydefect 0.10.1 for the correction", "known_error": "Hydrogen's levels were 0.07 eV from measured ones on average in eight semiconductors, though in wide gaps it came out deep where a shallow state is also seen; formation energies were 0.5 eV off for Schottky and Frenkel pairs, nearly all in halides, and a like calculation of neutral oxygen vacancies was 0.8 eV off. All those tests but the oxygen vacancies' had VASP's energies for the supercells, and not our DFT code's. The cells weren't relaxed again in our DFT code, which would usually change the energies only slightly."}, "notes": ["Charges from +1 to −1 were calculated, in a supercell of 48 atoms whose images lie 10.2 Å apart. There, at one mean-value k-point, away from Γ, VASP relaxed twelve defect structures with PBEsol, and then, with r²SCAN, the best at each charge that the defect held. A relaxation stops, often at its first step in the second functional, once it is predicted to gain under 4 meV more in the first or 8 meV in the second, and that gain is counted. One that runs out of steps may have up to 50 meV left. The size correction (after Kumagai and Oba) uses a static permittivity of 49 to 64 by axis.", "Only its likeliest places were calculated, so a lower one may have been missed. Only the nearest neighbours are listed, so longer bonds may be left out. HSE06 often makes so wide a gap too narrow, by a few tenths of an eV or, in the widest, by over 2 eV, so levels may lie further from one edge or both than is given, and one just inside the true gap may be missed. The edges' error also passes into the formation energies of charged states, and of those with a shallow or localised carrier.", "The remaining notes are on the crystal's structure and ground state.", "The gap in r²SCAN is typically 20 to 30% too narrow, by our tests."], "structure": {"cell": {"a": 7.719, "b": 10.903, "c": 3.853}, "sites": [["Ba", "2a", 0, 0, 0], ["Ba", "4f", 0.25, 0.25, 0.5], ["Sr", "2b", 0.5, 0, 0], ["O", "4h", 0.2595, 0, 0.5], ["O", "4i", 0, 0.2559, 0]], "relaxed_in": "r²SCAN", "starting_structure": "a calculated one from the Alexandria database"}, "values": {"host_band_gap_eV": 3.4, "stable_charges": [1, -1], "transition_levels": [{"charges": "+1/-1", "above_valence_band_eV": 2.69, "below_conduction_band_eV": 0.71}], "formation_energy_with_fermi_level_at_valence_band_top_eV": {"+1": -1.28, "-1": 4.09}, "formation_energy_with_fermi_level_in_mid_gap_eV": 0.41, "growth_for_these_energies": {"favours_the_defect": "most", "chemical_potentials_from_elements_at_0_K_eV": {"H": -0.71}, "in_equilibrium_with": ["H₂ gas at 1000 K and 1 bar"]}}, "ground_state": {"method": "r²SCAN", "program": "our DFT code", "energy_above_hull_meV_per_atom": 24, "magnetic_order": "none"}, "notes_on_the_results": {"notes": ["Aligned by the mean electrostatic potential, HSE06's valence-band top lies 0.73 eV below r²SCAN's, and its conduction-band bottom 0.31 eV above r²SCAN's, whose gap is 2.36 eV with the supercell's settings. Unless it is said below, a deep level stays put while those edges move, so its depth changes by that edge's shift.", "The formation energies and levels are from single points in our DFT code with r²SCAN, at the same k-point, on the structures that VASP relaxed: the perfect cell's and the defect's at charges of +1, 0 and −1. The elements' energies are our DFT code's too, as the chemical potentials are. The structures, the spins and the orbitals that decide which states count are VASP's. So are r²SCAN's own gap and band edges above.", "The level (+1/−1) takes more than one electron at once (negative U), and there the charge 0 lies 0.71 eV higher by a hydrogen-like estimate.", "At a charge of +1, it has 1 O at 0.97 Å. At a charge of −1, it has 4 Ba at 2.30 to 2.36 Å and 4 O at 2.64 to 2.68 Å.", "H₂ is taken as no richer than at 1000 K and 1 bar, and all else is at 0 K. Steam and hydrogen's other gaseous compounds are counted only as solids at 0 K, so in a crystal that hydrogen reduces easily the true formation energy is higher. With the Fermi level less than 1.28 eV above the valence-band top its energy is below zero, so it would form until it had pushed the Fermi level back."]}, "run_times": {"this_property": ["Our DFT code, r²SCAN single point (8 atoms, 54 k-points): 5 s on 4 vCPUs (AMD EPYC).", "Our DFT code, HSE06 single point with band energies (8 atoms, 54 k-points, bands at 1 k-point): 27 s on 16 vCPUs (AMD EPYC).", "Our DFT code, r²SCAN single point with band energies (8 atoms, 128 k-points, bands at 4 k-points): 7 s on 4 vCPUs (AMD EPYC).", "Our DFT code, r²SCAN DFPT Γ-point phonons, permittivity and Born charges with their ground state (8 atoms, 96 k-points, further k-points of its own for the field's response): 20 s on 16 vCPUs (AMD EPYC).", "pydefect, finite-size charge corrections, 12 runs: 2 to 3 s each on 4 vCPUs (AMD EPYC), summing to 27 s.", "Our DFT code, r²SCAN single point, 4 runs (1 k-point): from 29 s (49 atoms, charged cell) to 82 s (49 atoms, spin-polarised) on 4 vCPUs (Intel Xeon), summing to 3.1 min.", "Its runs, timed or not, include those on the perfect crystal, and any on an element, but not those behind its hull of competing phases."]}}